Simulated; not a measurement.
{"formula": "YCr(BO3)2", "space_group": "R-3", "property": "band gap", "method": {"name": "HSE06, without phonons or spin–orbit coupling", "program": "dft", "known_error": "In our tests on 44 magnetic insulators of 3d metals, HSE06 missed the measured gap, mostly an edge of absorption, by 0.7 eV on average, and was usually too wide."}, "notes": ["The least direct gap is taken within one spin.", "Excitations within a partly filled d shell can absorb light far below this gap.", "Coordinates of k are in the reciprocal axes of the conventional cell.", "The remaining notes are on the crystal's structure and ground state.", "r²SCAN+U can choose the wrong magnetic order, or give one to a crystal that really has none."], "caution": "The crystal's structure or ground state is in some doubt; see the notes after the results.", "values": {"band_gap_eV": 4.84, "gap_type": "indirect", "valence_top_at": "zone-boundary point k = (0.5, 0, 0.5)", "conduction_bottom_at": "zone-boundary point k = (0, 0.5, 1)", "least_direct_gap_eV": 5.01, "least_direct_gap_at": "zone-boundary point k = (0, 0.5, 1)", "sizes_of_the_largest_moments_within_atomic_spheres_μB": {"Cr": 2.5}}, "structure": {"cell": {"a": 4.768, "c": 15.529}, "sites": [["Y", "3a", 0, 0, 0], ["Cr", "3b", 0, 0, 0.5], ["B", "6c", 0, 0, 0.2396], ["O", "18f", 0.03, 0.3022, 0.2428]], "relaxed_in": "r²SCAN+U (U = 1 eV on Cr)", "starting_structure": "a calculated one from the Materials Project"}, "ground_state": {"method": "r²SCAN+U", "program": "dft", "energy_above_hull_meV_per_atom": 14, "band_gap_eV": 3.35, "magnetic_order": "ferromagnetic", "kind_of_order_is_decided_in_this_method": false}, "notes_on_the_results": {"notes": ["Both edges belong to the majority spin.", "The remaining notes are on the crystal's structure and ground state.", "The magnetic order is undecided, since the lowest states are too close to rank with confidence.", "The gap depends on the order: in r²SCAN+U and on the same k-points, another state, with opposed spins and no net moment, has a gap that is 0.28 eV wider."]}, "run_times": {"this_property": ["HSE06 single point with band energies (10 atoms, 4×4×4 k-mesh, bands at 1 k-point, spin-polarised): 12 s on 16 vCPUs (AMD EPYC 9R45)."]}}